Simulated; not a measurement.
{"formula": "Mn7(HPO4)4(PO4)2", "space_group": "P-1", "property": "magnetic ordering temperature, exchange couplings and magnons", "method": {"name": "r²SCAN+U (U = 1.7 eV on Mn) fit to collinear orders' energies, with a classical Monte Carlo", "program": "The DFT code and UppASD 6.0.2", "known_error": "On oxides and fluorides with a U it was mostly too low, and came within a quarter of the measured ordering temperature for 7 of 9 in our first test but only 1 of 11 in a second, where it gave 0.1 to 2 times the measured one, and it was far too high for a ferromagnetic iodide."}, "notes": ["These values belong to the calculated collinear order, which may well not be the real one, and another order would have others.", "The couplings are from the energies of collinear orders, with the relaxed crystal held. 101 runs were made, in cells of up to 82 atoms. The k-meshes have 12 to 24 points.", "The model leaves out anisotropy, which can hold a collinear order against a small gain.", "The Curie–Weiss temperature is much rougher than an ordering temperature, and can have the wrong sign where couplings compete.", "A coupling's neighbours are the number of such pairs that an atom of its first site has, on average.", "With the same couplings, quantum spins S would have mean-field and Curie–Weiss temperatures (S + 1)/S times as large as these classical ones.", "With a U the couplings and magnons may still be too strong. Classical spins order too low, which can hide that in the temperature.", "An element's sites are numbered as they come in the structure.", "The remaining notes are on the crystal's structure and ground state.", "In our tests on oxides of divalent Mn or Ni, the gap in r²SCAN with a U was mostly too narrow, by up to 1.8 eV.", "r²SCAN+U can choose the wrong magnetic order, or give one to a crystal that really has none."], "caution": "Some of these results are doubtful; see the notes after them.", "structure": {"cell": {"a": 6.622, "b": 8.063, "c": 9.748, "alpha": 104.17, "beta": 109.74, "gamma": 101.02}, "sites": [["Mn", "1a", 0, 0, 0], ["Mn", "2i", 0.0514, 0.7149, 0.513], ["Mn", "2i", 0.2815, 0.8163, 0.2821], ["Mn", "2i", 0.3876, 0.454, 0.113], ["H", "2i", 0.1808, 0.8749, 0.8099], ["H", "2i", 0.3703, 0.4217, 0.5548], ["P", "2i", 0.0828, 0.5792, 0.8259], ["P", "2i", 0.2296, 0.1419, 0.7808], ["P", "2i", 0.4157, 0.2336, 0.3759], ["O", "2i", 0.0228, 0.1655, 0.665], ["O", "2i", 0.0481, 0.5445, 0.6554], ["O", "2i", 0.1062, 0.7784, 0.9014], ["O", "2i", 0.1245, 0.5401, 0.1677], ["O", "2i", 0.2105, 0.9339, 0.7322], ["O", "2i", 0.2249, 0.185, 0.9423], ["O", "2i", 0.262, 0.0618, 0.2427], ["O", "2i", 0.2803, 0.2979, 0.476], ["O", "2i", 0.2961, 0.5346, 0.9098], ["O", "2i", 0.3849, 0.8028, 0.512], ["O", "2i", 0.4469, 0.2384, 0.7753], ["O", "2i", 0.4905, 0.3861, 0.3212]], "relaxed_in": "r²SCAN+U (U = 1.7 eV on Mn)", "starting_structure": "a measured one from the Crystallography Open Database"}, "values": {"curie_temperature_K": null, "mean_field_temperature_K": null, "curie_weiss_temperature_K": -25, "model_keeps_the_order": false, "magnon_bandwidth_meV": null, "mean_spins_with_what_they_induce_μB": {"Mn1": 5.0, "Mn2": 5.0, "Mn3": 5.0, "Mn4": 5.0}, "chief_couplings": [{"pair": "Mn4–Mn4", "distance_Å": 3.19, "neighbours": 1, "spins": "parallel", "J_meV": -2.26}, {"pair": "Mn4–Mn4", "distance_Å": 6.62, "neighbours": 2, "spins": "parallel", "J_meV": -0.31}, {"pair": "Mn2–Mn3", "distance_Å": 3.29, "neighbours": 1, "spins": "opposed", "J_meV": -0.92}, {"pair": "Mn2–Mn3", "distance_Å": 4.66, "neighbours": 1, "spins": "opposed", "J_meV": -0.32}, {"pair": "Mn2–Mn3", "distance_Å": 5.06, "neighbours": 1, "spins": "opposed", "J_meV": 0.01}, {"pair": "Mn2–Mn3", "distance_Å": 5.14, "neighbours": 1, "spins": "opposed", "J_meV": -0.09}, {"pair": "Mn2–Mn3", "distance_Å": 5.54, "neighbours": 1, "spins": "opposed", "J_meV": -0.04}, {"pair": "Mn2–Mn3", "distance_Å": 7.2, "neighbours": 1, "spins": "opposed", "J_meV": -0.02}, {"pair": "Mn3–Mn4", "distance_Å": 3.31, "neighbours": 1, "spins": "parallel", "J_meV": -0.19}, {"pair": "Mn3–Mn4", "distance_Å": 4.46, "neighbours": 1, "spins": "parallel", "J_meV": 0.04}, {"pair": "Mn3–Mn4", "distance_Å": 5.27, "neighbours": 1, "spins": "parallel", "J_meV": 0.04}, {"pair": "Mn3–Mn4", "distance_Å": 5.54, "neighbours": 1, "spins": "parallel", "J_meV": -0.42}, {"pair": "Mn3–Mn4", "distance_Å": 5.76, "neighbours": 1, "spins": "parallel", "J_meV": -0.04}, {"pair": "Mn3–Mn4", "distance_Å": 6.61, "neighbours": 1, "spins": "parallel", "J_meV": -0.32}, {"pair": "Mn3–Mn4", "distance_Å": 6.61, "neighbours": 1, "spins": "parallel", "J_meV": 0.0}, {"pair": "Mn2–Mn2", "distance_Å": 3.33, "neighbours": 1, "spins": "parallel", "J_meV": 1.1}, {"pair": "Mn2–Mn2", "distance_Å": 4.83, "neighbours": 1, "spins": "parallel", "J_meV": -0.11}, {"pair": "Mn2–Mn2", "distance_Å": 6.62, "neighbours": 2, "spins": "parallel", "J_meV": -0.23}, {"pair": "Mn1–Mn3", "distance_Å": 3.58, "neighbours": 2, "spins": "opposed", "J_meV": -1.76}, {"pair": "Mn1–Mn3", "distance_Å": 6.11, "neighbours": 2, "spins": "opposed", "J_meV": -0.12}, {"pair": "Mn1–Mn3", "distance_Å": 6.37, "neighbours": 2, "spins": "opposed", "J_meV": -0.29}, {"pair": "Mn1–Mn3", "distance_Å": 6.6, "neighbours": 2, "spins": "opposed", "J_meV": -0.23}, {"pair": "Mn1–Mn4", "distance_Å": 3.7, "neighbours": 2, "spins": "opposed", "J_meV": -2.24}, {"pair": "Mn1–Mn4", "distance_Å": 5.65, "neighbours": 2, "spins": "opposed", "J_meV": -0.16}, {"pair": "Mn1–Mn4", "distance_Å": 5.97, "neighbours": 2, "spins": "opposed", "J_meV": 0.02}, {"pair": "Mn1–Mn4", "distance_Å": 6.15, "neighbours": 2, "spins": "opposed", "J_meV": -0.11}, {"pair": "Mn3–Mn3", "distance_Å": 4.18, "neighbours": 1, "spins": "parallel", "J_meV": 0.25}, {"pair": "Mn3–Mn3", "distance_Å": 6.62, "neighbours": 2, "spins": "parallel", "J_meV": -0.19}, {"pair": "Mn3–Mn3", "distance_Å": 7.03, "neighbours": 1, "spins": "parallel", "J_meV": 0.02}, {"pair": "Mn2–Mn4", "distance_Å": 4.45, "neighbours": 1, "spins": "opposed", "J_meV": -0.09}, {"pair": "Mn2–Mn4", "distance_Å": 4.92, "neighbours": 1, "spins": "opposed", "J_meV": -0.02}, {"pair": "Mn2–Mn4", "distance_Å": 5.31, "neighbours": 1, "spins": "opposed", "J_meV": 0.03}, {"pair": "Mn2–Mn4", "distance_Å": 5.47, "neighbours": 1, "spins": "opposed", "J_meV": -0.5}, {"pair": "Mn2–Mn4", "distance_Å": 5.63, "neighbours": 1, "spins": "opposed", "J_meV": -0.77}, {"pair": "Mn2–Mn4", "distance_Å": 6.43, "neighbours": 1, "spins": "opposed", "J_meV": -0.08}, {"pair": "Mn2–Mn4", "distance_Å": 6.53, "neighbours": 1, "spins": "opposed", "J_meV": -0.27}, {"pair": "Mn2–Mn4", "distance_Å": 6.61, "neighbours": 1, "spins": "opposed", "J_meV": -0.36}, {"pair": "Mn1–Mn2", "distance_Å": 4.9, "neighbours": 2, "spins": "parallel", "J_meV": 0.02}, {"pair": "Mn1–Mn2", "distance_Å": 5.93, "neighbours": 2, "spins": "parallel", "J_meV": -0.05}, {"pair": "Mn1–Mn2", "distance_Å": 6.02, "neighbours": 2, "spins": "parallel", "J_meV": -0.24}, {"pair": "Mn1–Mn2", "distance_Å": 6.51, "neighbours": 2, "spins": "parallel", "J_meV": -0.38}]}, "ground_state": {"method": "r²SCAN+U", "program": "dft", "energy_above_hull_meV_per_atom": 0, "magnetic_order": "ferrimagnetic", "kind_of_order_is_decided_in_this_method": false}, "notes_on_the_results": {"notes": ["They are fitted to E = −Σ J e·e over pairs of unit vectors, so a positive J favours parallel spins. There are 53 couplings, out to 7.4 Å, which take in those of longer bonds. Of the couplings, 12 are too small to tell from none, and taken as none. The fit misses the energies by 0.00 meV per spin, where those energies span 5.6 meV per spin. One of the orders lies 0.83 meV per spin below the calculated order.", "All of one atom's couplings add up to: Mn1 +8.49, Mn2 +3.31, Mn3 +2.78, Mn4 +0.79 meV. In such a sum each counts as positive where it favours this order. In the model, parallel spins lie 4.8 meV per spin above this order, with the structure held.", "Cooled in UppASD, the model ends in a spiral or canted state, 0.84 meV per spin below this order. That gain is 34.7% of the cooled state's energy. In that state the Mn4–Mn4 pairs at 3.19 Å that are parallel in this order have a mean cosine of −0.97, and the Mn3–Mn4 pairs at 5.54 Å that are parallel in this order have a mean cosine of −0.99.", "In a classical Monte Carlo (UppASD) the cooled state orders at 11 K, against 23 K in mean field. Since that state isn't the collinear order that was calculated, neither of its temperatures is given as a value. In a ferrimagnet the Curie–Weiss temperature describes only the susceptibility far above the transition, and says little about the transition itself.", "The remaining notes are on the crystal's structure and ground state.", "The magnetic order is undecided, since the lowest states are too close to rank with confidence.", "The gap depends on the order: in r²SCAN+U and on the same k-points, another state, with opposed spins and no net moment, has a gap that is 0.19 eV wider."]}, "run_times": {"this_property": ["r²SCAN+U single point, 101 runs (spin-polarised): from 14 s (41 atoms, 24 k-points) to 87 s (82 atoms, 12 k-points) on 16 vCPUs, summing to 45 min.", "UppASD, classical Heisenberg Monte Carlo temperature scan with the model's ground state (7 spins and 77 couplings per cell, supercells of some thousands of spins): 31 s on 16 vCPUs (AMD EPYC).", "Together these used 12 vCPU-hours."]}}